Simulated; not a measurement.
{"formula": "Ca2Au4Ga3Ge", "space_group": "P-4m2", "property": "relaxed structure and formation energy", "method": {"name": "r²SCAN", "program": "our DFT code", "known_error": "On alloys and other crystals with few anions or none in our tests, it missed measured formation enthalpies by 0.05 eV per atom and volumes by 1.5% on average. Its competing phases and elements may have used any of our builds. Put on one zero, their energies agreed within 0.13 meV per atom in nine of ten, but about one magnetic run in fifty ended in another state."}, "notes": ["A learned potential took the relaxation's first steps, and DFT finished it. No distortion of lower symmetry was looked for, except any that an order of spins or orbitals brings, so the crystal may be unstable against one.", "The values with spin–orbit coupling rest on a further run, with no atom moved. All the others leave it out. In our tests on six compounds, our DFT code and VASP differed by 0.01 eV per atom on average in the coupling's effect on the formation energy.", "The hull is built from a list of measured and predicted phases of these elements, in the same method. Most of those were relaxed by a learned potential and then loosely by DFT, which in a few left the potential's cell as it was.", "In our tests the cohesive energies of 22 transition metals missed by 0.4 eV per atom on average, and a compound carries its elements' errors in proportion.", "The states at the Fermi level are averaged over about 0.1 eV.", "A label such as Au1 counts that element's sites, in the structure's order.", "The formation energy is relative to fcc Ca, fcc Au, α-Ga and diamond Ge.", "Our list of phases has no other structure of this formula, so none was compared."], "values": {"formation_energy_eV_per_atom": -0.559, "energy_above_hull_meV_per_atom": 26, "cohesive_energy_eV_per_atom": 3.58, "band_gap_eV": 0.0, "states_at_fermi_level_per_eV_per_atom": 0.37, "unenhanced_sommerfeld_coefficient_mJ_per_K2_per_mol_of_atoms": 0.87, "density_g_per_cm3": 9.37, "volume_Å3_per_atom": 20.38, "magnetic_order": "none", "formation_energy_with_spin_orbit_eV_per_atom": -0.58, "band_gap_with_spin_orbit_eV": 0.0, "states_at_fermi_level_with_spin_orbit_per_eV_per_atom": 0.37, "dimensions_of_bonding": 3, "is_polar": false, "nearest_neighbours_Å": {"Au–Ga": 2.5, "Au–Ge": 2.62, "Ca–Au": 3.33}, "neighbours": {"Ca": "8 Au (4 at 3.33 and 4 at 3.44 Å), 6 Ga (4 at 3.35 and 2 at 3.44 Å) and 2 Ge at 3.44 Å", "Au1 and Au2": "4 Ga at 2.58 Å, 4 Au at 3.10 Å and 4 Ca at 3.44 Å [distorted cuboctahedron]", "Au3": "3 Ga (1 at 2.50 and 2 at 2.62 Å), 2 Ge at 2.62 Å and 4 Ca at 3.33 Å", "Ga1": "4 Au at 2.62 Å, 4 Ge at 3.10 Å and 4 Ca at 3.44 Å [distorted cuboctahedron]", "Ga2": "5 Au (1 at 2.50 and 4 at 2.58 Å) and 4 Ca at 3.35 Å", "Ge": "4 Au at 2.62 Å, 4 Ga at 3.10 Å and 4 Ca at 3.44 Å [distorted cuboctahedron]"}, "lowest_mixture_of_other_formulas": [{"formula": "CaAu2Ga2", "space_group": "P4/nmm", "share_of_atoms": 0.333, "formation_energy_eV_per_atom": -0.605, "structure_is_by_analogy": true}, {"formula": "CaAuGe", "space_group": "Pnma", "share_of_atoms": 0.3, "formation_energy_eV_per_atom": -0.788, "structure_is_from": "the Materials Project"}, {"formula": "AuGa2", "space_group": "Fm-3m", "share_of_atoms": 0.2, "formation_energy_eV_per_atom": -0.225, "structure_is_from": "the Materials Project"}, {"formula": "CaAu3Ga", "space_group": "Pa-3", "share_of_atoms": 0.167, "formation_energy_eV_per_atom": -0.614, "structure_is_from": "the Materials Project"}], "energy_above_that_mixture_meV_per_atom": 26}, "structure": {"cell": {"a": 4.379, "c": 10.63}, "sites": [["Ca", "2g", 0, 0.5, 0.25], ["Au", "1a", 0, 0, 0], ["Au", "1b", 0.5, 0.5, 0], ["Au", "2g", 0, 0.5, 0.6357], ["Ga", "1c", 0.5, 0.5, 0.5], ["Ga", "2g", 0, 0.5, 0.8708], ["Ge", "1d", 0, 0, 0.5]], "relaxed_in": "r²SCAN", "before_relaxation": {"source": "a calculated one from the Alexandria database", "space_group": "P-4m2", "cell": {"a": 4.419, "c": 10.808}, "sites": [["Ca", "2g", 0, 0.5, 0.2487], ["Au", "1a", 0, 0, 0], ["Au", "1b", 0.5, 0.5, 0], ["Au", "2g", 0, 0.5, 0.6375], ["Ga", "1c", 0.5, 0.5, 0.5], ["Ga", "2g", 0, 0.5, 0.8705], ["Ge", "1d", 0, 0, 0.5]]}}, "notes_on_the_results": {"notes": ["No lower state came from starting with parallel spins."]}, "run_times": {"relaxation_and_ground_state": ["The learned potential PET-MAD, first guess at the structure, which DFT may not use (10 atoms): 9 s on 4 vCPUs (AMD EPYC).", "Our DFT code, r²SCAN single point, 5 runs (10 atoms): from 14 s (192 k-points, light settings) to 32 s (432 k-points) on 4 vCPUs (AMD EPYC), summing to 1.8 min.", "Our DFT code, r²SCAN relaxation, 2 runs (10 atoms, 4 steps): 13 s (196 k-points) and 19 s (432 k-points) on 16 vCPUs (AMD EPYC).", "Our DFT code, r²SCAN single point with band energies (10 atoms, 256 k-points, bands at 121 k-points): 14 s on 16 vCPUs (AMD EPYC).", "Our DFT code, r²SCAN single point with density of states (10 atoms, 147 k-points, 1,176-point k-mesh for the density of states): 14 s on 16 vCPUs (AMD EPYC).", "Our DFT code, r²SCAN+SOC single point with density of states (10 atoms, 147 k-points, 1,176-point k-mesh for the density of states): 46 s on 16 vCPUs (AMD EPYC).", "Together these used 36 vCPU-minutes."]}}